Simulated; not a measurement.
{"series": "Ions by the loss of C4H6 from Ir(C4H6)X, in the gas", "what_changes": "the ligand X", "about": "These values are gathered from the members' own records, and the series may have further members that aren't given here. A pair of members is compared in the methods that have both. The methods disagree on it if two put it in opposite orders, each by more than any stated margin, and it's otherwise too close to tell if one is within that margin. Signs are counted likewise. A percentage is null where the mean size is within the margin. Agreement between methods doesn't show that they're right.", "quantities": [{"quantity": "the threshold at 0 K of dissociative ionisation, in eV", "methods_and_checks": ["A threshold is the least energy that an electron has to bring for the parts at rest, with no barrier or resonance calculated, and a negative one means that the step gives out energy. Single points in PySCF, in a triple-zeta basis with diffuse functions (quadruple zeta for CCSD(T)), on ωB97X-D3(BJ) structures, with a shared spin–orbit shift and, unless the value is vertical, zero-point energy. A member may never have been made. Each ion has the lowest form that any start reached. Other isomers weren't searched for, and may lie lower. The check that follows covers only the members that are marked as within it. On 16 measured thresholds of dissociative ionisation (of halomethanes, three hydrides and three carbonyls), ωB97M-V is off by a mean of 0.25 eV (2.1%), which passes the limit of 3% that was set beforehand, as do its trends."], "members": [{"member": "e⁻ + IrCp(C4H6) → IrCp⁺ + 1,3-C4H6 + 2 e⁻ (X = Cp)", "ωB97M-V": 11.04, "PBE0-D3(BJ)": 11.24, "r²SCAN-D4": 11.3, "B2GP-PLYP-D3(BJ)": 11.37}, {"member": "e⁻ + Ir(MeCp)(C4H6) → Ir(MeCp)⁺ + 1,3-C4H6 + 2 e⁻ (X = MeCp, methylcyclopentadienyl)", "ωB97M-V": 10.9, "PBE0-D3(BJ)": 11.06, "r²SCAN-D4": 11.1, "B2GP-PLYP-D3(BJ)": 11.2}, {"member": "e⁻ + Ir(acac)(C4H6) → Ir(acac)⁺ + 1,3-C4H6 + 2 e⁻ (X = acac, acetylacetonato)", "note": "The spin–orbit shift, which is only rough for a transition metal's ions, is 0.34 eV for this value.", "ωB97M-V": 10.84, "PBE0-D3(BJ)": 11.02, "r²SCAN-D4": 11.1, "B2GP-PLYP-D3(BJ)": 11.36}], "agreement": {"margin": 0.05, "all methods": {"on_each_member's_sign": {"agree": 3, "disagree": 0}, "on_each_pair's_order": {"agree": 1, "disagree": 1, "too_close_to_tell": 1}}, "PBE0-D3(BJ) against ωB97M-V": {"on_each_member's_sign": {"agree": 3, "disagree": 0}, "on_each_pair's_order": {"agree": 2, "disagree": 0, "too_close_to_tell": 1}, "mean_difference": 0.18, "mean_absolute_difference_as_percent_of_the_mean_size": 1.6, "mean_absolute_difference_in_changes_between_members_as_percent_of_their_mean_size": 20.0}, "r²SCAN-D4 against ωB97M-V": {"on_each_member's_sign": {"agree": 3, "disagree": 0}, "on_each_pair's_order": {"agree": 2, "disagree": 0, "too_close_to_tell": 1}, "mean_difference": 0.24, "mean_absolute_difference_as_percent_of_the_mean_size": 2.2, "mean_absolute_difference_in_changes_between_members_as_percent_of_their_mean_size": 30.0}, "B2GP-PLYP-D3(BJ) against ωB97M-V": {"on_each_member's_sign": {"agree": 3, "disagree": 0}, "on_each_pair's_order": {"agree": 1, "disagree": 1, "too_close_to_tell": 1}, "mean_difference": 0.383, "mean_absolute_difference_as_percent_of_the_mean_size": 3.5, "mean_absolute_difference_in_changes_between_members_as_percent_of_their_mean_size": 110.0}}}, {"quantity": "the threshold at 0 K of dissociative attachment, with the electron on what remains, in eV", "methods_and_checks": ["A threshold is the least energy that an electron has to bring for the parts at rest, with no barrier or resonance calculated, and a negative one means that the step gives out energy. Single points in PySCF, in a triple-zeta basis with diffuse functions (quadruple zeta for CCSD(T)), on ωB97X-D3(BJ) structures, with a shared spin–orbit shift and, unless the value is vertical, zero-point energy. A member may never have been made. Each ion has the lowest form that any start reached. Other isomers weren't searched for, and may lie lower. Thresholds of attachment aren't checked against measurements."], "members": [{"member": "e⁻ + IrCp(C4H6) → IrCp⁻ + 1,3-C4H6 (X = Cp)", "ωB97M-V": 3.56, "PBE0-D3(BJ)": 3.69, "r²SCAN-D4": 3.5, "B2GP-PLYP-D3(BJ)": 3.88}, {"member": "e⁻ + Ir(MeCp)(C4H6) → Ir(MeCp)⁻ + 1,3-C4H6 (X = MeCp, methylcyclopentadienyl)", "ωB97M-V": 3.65, "PBE0-D3(BJ)": 3.76, "r²SCAN-D4": 3.55, "B2GP-PLYP-D3(BJ)": 3.96}, {"member": "e⁻ + Ir(acac)(C4H6) → Ir(acac)⁻ + 1,3-C4H6 (X = acac, acetylacetonato)", "note": "The doublet of Ir(acac)⁻ lies too close to its quartet to be sure of its spin.", "ωB97M-V": 3.37, "PBE0-D3(BJ)": 3.58, "r²SCAN-D4": 3.51, "B2GP-PLYP-D3(BJ)": 3.78}], "agreement": {"margin": 0.05, "all methods": {"on_each_member's_sign": {"agree": 3, "disagree": 0}, "on_each_pair's_order": {"agree": 0, "disagree": 0, "too_close_to_tell": 3}}, "PBE0-D3(BJ) against ωB97M-V": {"on_each_member's_sign": {"agree": 3, "disagree": 0}, "on_each_pair's_order": {"agree": 3, "disagree": 0}, "mean_difference": 0.15, "mean_absolute_difference_as_percent_of_the_mean_size": 4.3, "mean_absolute_difference_in_changes_between_members_as_percent_of_their_mean_size": 35.7}, "r²SCAN-D4 against ωB97M-V": {"on_each_member's_sign": {"agree": 3, "disagree": 0}, "on_each_pair's_order": {"agree": 0, "disagree": 0, "too_close_to_tell": 3}, "mean_difference": -0.00667, "mean_absolute_difference_as_percent_of_the_mean_size": 2.8, "mean_absolute_difference_in_changes_between_members_as_percent_of_their_mean_size": 85.7}, "B2GP-PLYP-D3(BJ) against ωB97M-V": {"on_each_member's_sign": {"agree": 3, "disagree": 0}, "on_each_pair's_order": {"agree": 3, "disagree": 0}, "mean_difference": 0.347, "mean_absolute_difference_as_percent_of_the_mean_size": 9.8, "mean_absolute_difference_in_changes_between_members_as_percent_of_their_mean_size": 35.7}}}]}